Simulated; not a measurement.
{"formula": "YCrF6", "space_group": "C2/m", "property": "orbital make-up of the electronic states", "method": {"name": "r²SCAN+U+rVV10 (U = 1 eV on Cr), with Löwdin's projections of the states", "program": "our DFT code", "known_error": "In our tests on eleven compounds of Cr to Ni, VASP's U, which acts on other orbitals than our DFT code's, gave the d states 1 to 9 points more of the valence edge, in one made the lowest empty state another band's, and moved the d states' centre up by up to 0.4 eV and the anion's p down by up to 0.6 in the five where those were compared, while another choice of orbitals often changes a share by 10 to 60% of itself."}, "notes": ["Our DFT code projects the states on free atoms' orbitals, made orthogonal by Löwdin's method, and our own script averages over energy, so counts and shares are approximate.", "A shell's centre is the mean energy of the middle 80% of its filled states, over all its element's atoms, and its marks are the means around their 10% and 90% points. Its count includes its share of the bonds, so a formally empty shell has one too.", "What a shell has below the lowest energy that is counted, as in the 2s bands of N, O and F, is left out, so its count can be short.", "Energies are from the valence-band top, and states are counted down to −12 eV. A shell may have gaps between its marks, so its centre is a mean and needn't be a level. Weight in a distant band can pull a mark far out, and the centre too.", "The U lowers the filled states of the shell that it acts on and raises the empty ones, so these figures depend on its size.", "The shares of the highest filled and the lowest empty state are means over any states that are degenerate with them. Those within 0.3 eV can differ, since a flatter band nearby can outweigh that state.", "The rest of the states lies in shells that aren't named, such as most elements' outer s, or in no orbital, as between the atoms. Most metals' empty p shells aren't projected on, so their neighbours' counts and shares take in part of that weight.", "The d shell of Y is wide enough to take in part of the neighbours' states, so its weight in the filled states can be too high.", "The remaining notes are on the crystal's structure and ground state.", "In our tests on five chlorides and bromides, the gap in r²SCAN with a U was up to 1.5 eV too narrow. We have tested no fluoride, whose gap may be several eV too narrow.", "r²SCAN+U+rVV10 can choose the wrong magnetic order, or give one to a crystal that really has none."], "caution": "The crystal's structure or ground state is in some doubt; see the notes after the results.", "structure": {"cell": {"a": 5.296, "b": 7.788, "c": 5.03, "beta": 101.4}, "sites": [["Y", "2a", 0, 0, 0], ["Cr", "2d", 0, 0.5, 0.5], ["F", "4i", 0.2262, 0, 0.6901], ["F", "8j", 0.1884, 0.3395, 0.755]], "relaxed_in": "r²SCAN+U+rVV10 (U = 1 eV on Cr)", "starting_structure": "a calculated one from the Alexandria database"}, "values": {"filled_shells": {"Y 4d": {"electrons_per_atom": 0.9, "centre_eV": -4.35, "lower_mark_eV": -5.4, "upper_mark_eV": -2.7}, "Cr 3d": {"electrons_per_atom": 3.9, "centre_eV": -2.02, "lower_mark_eV": -5.1, "upper_mark_eV": -0.1}, "F 2p": {"electrons_per_atom": 5.6, "centre_eV": -3.61, "lower_mark_eV": -5.1, "upper_mark_eV": -2.4}}, "shares_within_0.3_eV_of_the_valence_band_top_percent": {"Cr 3d": 70, "F 2p": 26, "Y 4d": 1, "the rest": 3}, "shares_within_0.3_eV_of_the_conduction_band_bottom_percent": {"Cr 3d": 72, "F 2p": 18, "Y 4d": 2, "the rest": 7}, "shares_of_the_highest_filled_state_percent": {"Cr 3d": 66, "F 2p": 31, "the rest": 2}, "shares_of_the_lowest_empty_state_percent": {"Cr 3d": 70, "F 2p": 11, "Y 4d": 10, "the rest": 9}, "other_spins_edge_below_the_valence_band_top_eV": 2.01, "other_spins_edge_above_the_conduction_band_bottom_eV": 0.78, "top_and_bottom_have_opposite_spins": false}, "ground_state": {"method": "r²SCAN+U+rVV10", "program": "our DFT code", "energy_above_hull_meV_per_atom": 117, "magnetic_order": "ferromagnetic", "kind_of_order_is_decided_in_this_method": false}, "notes_on_the_results": {"notes": ["The remaining notes are on the crystal's structure and ground state.", "Another structure of this formula, one from OQMD in space group Fm-3m, lies 33 meV per atom below the crystal.", "The magnetic order is undecided, since the lowest states are too close to rank with confidence.", "The gap depends on the order: in r²SCAN+U+rVV10 and on the same k-points, another state, with opposed spins and no net moment, has a gap that is 0.19 eV wider."]}, "run_times": {"this_property": ["Our DFT code, r²SCAN+U+rVV10 single point with density of states (8 atoms, 180 k-points, 1,859-point k-mesh for the density of states, spin-polarised): 25 s on 16 vCPUs (AMD EPYC)."]}}